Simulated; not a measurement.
{"material": "amorphous SiO₂/largely crystalline HfO₂ with an oxide layer of 75% Ho and 25% Gd", "family": "dipole layers between amorphous silica and largely crystalline hafnia", "design": {"dopant": "Ho", "codopant": "Gd", "share": 25}, "added_cations_1e14_per_cm2": {"Gd": 1.81, "Ho": 5.44}, "method": "Learned potentials made this structure. NEP89 quenched the two films, and PET-MAD relaxed them, and then, with every mass set to 25 u, melted the middle of the stack at 5000 K, held it at 3200 K for 4.5 ps, cooled it to 1400 K in 9 ps and then to 100 K, and relaxed it. r²SCAN in VASP at 420 eV (PAW, Γ point, dipole correction) then relaxed it for up to 12 steps, towards 0.12 eV/Å. Atoms tagged 0 stayed where the potentials put them, and those tagged 2 moved as one body. A threshold shift is the vacuum step of a blank, which is the same stack with a layer of HfO₂, less this stack's. The learned potential is poor for open 4f shells, so it melted Y in place of Gd, and only the DFT relaxation tells the two apart. There Gd is trivalent, with its 4f electrons held in the core, so their levels are left out of the gap. The learned potential is poor for open 4f shells, so it melted Y in place of Ho, and only the DFT relaxation tells the two apart. There Ho is trivalent, with its 4f electrons held in the core, so their levels are left out of the gap. Our DFT code has no PAW file of Eu, Gd or Yb with 4f in the core, so VASP calculated these cells. The undoped ones are our DFT code's.", "check_against_measurements": "This method missed its check: for six elements, differences between mean shifts were 0.32 V off, where 0.25 was allowed and predicting no change gives 0.44. That supports a large change's direction, and not its size. The other quantities are unchecked. Measured with Gd alone, in other stacks: about −0.35 V from a cap of unknown dose, though +0.11 V without the gate's silicon overlayer (Caraveo-Frescas et al., Applied Physics Letters, 2012). No measured shift was compared for Ho.", "limits": "There is no silicon channel, gate metal or fixed charge, and the layer was put at the interface by hand. The potentials have no explicit long-range electrostatics. PET-MAD's energies favour large dipoles more than r²SCAN's do, so it probably exaggerates differences between layers. The slab's free faces can set its gap. The melt's height is fixed by an assumed volume for each oxide, which the added thickness mostly repeats.", "note": "This is one small glass. Its step scatters from glass to glass by 0.6 to 1.2 V, depending on the layer, so only the mean of many is a prediction. A state's shares are of its weight inside VASP's PAW spheres, and another division would give other shares.", "caution": "Some of these results are doubtful; see the notes after them.", "zero_of_the_shifts": "The blank only adds HfO₂ to HfO₂, which should shift nothing, yet its vacuum step lies 0.26 ± 0.05 V from that of the stack with no layer, for an unknown cause. So the zero of these shifts is unsure by about that much, and those from the blank were mostly more negative than the measured ones. This layer's mean shift is negative from the blank and positive from the stack with no layer, so the calculation doesn't show which way it moves a threshold.", "threshold_shift_of_all_cells_V": {"mean": -0.245, "standard_error": 0.076, "cells": 127, "mean_from_the_stack_with_no_layer": 0.015}, "r2SCAN": {"vacuum_step_hafnia_less_silica_eV": 0.372, "slab_gap_eV": 3.474, "highest_filled_state_shares": {"Si": 0.0, "O": 0.9, "Hf": 0.09, "Ho": 0.01, "Gd": 0.0}, "lowest_empty_state_shares": {"Si": 0.18, "O": 0.37, "Hf": 0.0, "Ho": 0.05, "Gd": 0.4}, "threshold_shift_V": -2.514, "largest_force_left_eV_per_angstrom": 0.399, "dopants": {"Gd": {"effective_coordination_number": 5.8, "oxygen_bond_angstrom": 2.31, "share_of_its_oxygens_on_Si": 0.79, "share_of_its_oxygens_on_Hf": 0.29}, "Ho": {"effective_coordination_number": 5.0, "oxygen_bond_angstrom": 2.231, "share_of_its_oxygens_on_Si": 0.58, "share_of_its_oxygens_on_Hf": 0.55}}, "Si_O_Si_bridges": 38, "oxygens_on_one_Si": 20, "O_O_bonds": 0}, "structure_from_the_learned_potentials": {"cell_angstrom": [10.5, 10.5, 29.0], "elements": "Si Si O O O Si O Si Si O O Si O O Si O O O O O O Si O O Si Si Si Si O O O Si O O O O Si O Si O O O O O Si O O O Si O O Si O Si O O Si O O O Si O Si O O O O O Si O Si O Hf O Hf O O O O O O O O O Hf Hf Hf Hf O O O O O O O Hf Hf Hf O O O O O Hf Hf O O O O Hf O Hf O O O Hf O Hf Hf O Hf O O Hf O O O O Hf Hf Hf O Hf O O O O O Hf O Hf O O O O Ho O O Ho O Ho O O Ho Ho Ho O O O O Gd O O Gd", "tags": "11010011101110000100101101000010011000100000001101111100010111110011101111111111112121212122211211222122222122221212212212121221212111212111122211111111111111111111", "positions_angstrom": [[2.234, 4.467, 11.443], [5.775, 7.562, 9.515], [6.332, 1.3, 5.11], [6.639, 1.472, 15.951], [5.314, 8.679, 8.317], [4.929, 1.329, 5.963], [8.035, 4.998, 12.896], [8.336, 2.748, 10.093], [0.407, 6.759, 12.442], [9.841, 3.925, 6.837], [7.801, 7.572, 15.148], [4.976, 0.317, 11.115], [3.669, 4.247, 12.182], [1.359, 10.039, 5.356], [8.41, 9.022, 7.304], [3.289, 8.158, 5.536], [5.456, 6.79, 6.333], [9.716, 2.863, 10.916], [3.045, 9.826, 7.549], [9.927, 9.384, 6.875], [4.5, 6.638, 9.904], [8.284, 3.799, 7.298], [7.286, 3.299, 11.209], [8.793, 9.915, 11.388], [10.483, 0.13, 6.001], [0.699, 10.004, 14.664], [7.74, 1.018, 5.884], [6.879, 6.454, 7.027], [4.402, 2.863, 6.043], [0.426, 1.409, 6.872], [9.491, 6.923, 11.588], [3.821, 6.833, 6.316], [3.861, 0.31, 5.273], [6.381, 10.368, 10.471], [7.214, 0.217, 18.538], [8.003, 7.577, 6.699], [0.567, 2.962, 7.263], [3.082, 6.84, 7.794], [0.639, 2.231, 10.332], [7.867, 2.301, 6.87], [8.279, 9.181, 8.896], [9.19, 0.723, 5.13], [6.716, 6.516, 8.647], [3.444, 5.372, 5.689], [4.472, 10.071, 8.322], [1.948, 3.514, 6.688], [2.37, 2.766, 16.793], [3.961, 10.496, 9.824], [2.856, 9.693, 5.919], [2.018, 10.311, 13.715], [8.368, 2.607, 13.834], [3.452, 5.798, 8.988], [6.669, 7.616, 10.873], [4.165, 6.715, 16.464], [8.104, 3.951, 8.89], [0.556, 2.949, 8.881], [3.469, 4.04, 6.639], [4.856, 1.881, 11.5], [7.447, 10.14, 6.666], [1.023, 5.256, 12.163], [6.874, 7.846, 16.451], [5.844, 6.549, 16.677], [4.455, 2.906, 12.741], [2.361, 5.276, 10.026], [3.98, 4.497, 8.144], [5.157, 0.792, 7.497], [0.846, 0.672, 10.434], [5.855, 3.468, 13.352], [7.392, 3.502, 12.902], [7.414, 4.981, 6.602], [7.984, 10.274, 10.1], [8.2, 1.29, 9.464], [7.649, 6.969, 19.708], [3.662, 7.625, 17.764], [7.661, 1.804, 19.726], [3.905, 7.517, 15.102], [9.206, 8.316, 20.189], [0.339, 0.407, 18.028], [9.313, 0.555, 19.982], [0.216, 8.224, 18.091], [4.353, 5.004, 19.18], [9.266, 3.047, 20.228], [2.322, 9.762, 23.882], [7.791, 2.946, 18.019], [2.32, 3.077, 22.356], [2.056, 2.049, 15.063], [5.82, 8.326, 22.362], [9.227, 4.337, 18.348], [4.07, 6.923, 21.876], [1.204, 9.029, 15.843], [9.322, 9.758, 23.887], [7.57, 9.445, 22.069], [2.32, 1.701, 23.829], [4.451, 10.286, 18.882], [7.857, 7.898, 17.806], [4.072, 0.412, 23.454], [8.144, 0.72, 15.017], [0.536, 1.674, 19.613], [2.321, 6.952, 23.832], [0.571, 9.445, 22.066], [0.573, 6.924, 21.875], [4.648, 2.303, 18.024], [0.57, 4.195, 22.064], [5.82, 3.078, 22.356], [7.572, 0.411, 23.455], [2.318, 4.51, 23.883], [7.569, 6.925, 21.876], [0.52, 3.395, 18.411], [4.069, 1.674, 21.872], [7.571, 5.661, 23.455], [0.573, 1.673, 21.871], [9.321, 3.077, 22.356], [8.831, 9.915, 16.399], [5.822, 4.506, 23.885], [5.836, 2.549, 20.291], [4.07, 5.661, 23.457], [7.572, 1.673, 21.872], [3.935, 6.875, 19.666], [0.571, 5.661, 23.454], [9.321, 6.948, 23.829], [9.174, 9.772, 18.405], [4.071, 4.196, 22.068], [7.27, 5.295, 18.802], [9.321, 8.327, 22.36], [2.343, 8.118, 20.216], [4.074, 9.448, 22.065], [9.321, 1.697, 23.825], [9.526, 5.827, 19.668], [2.322, 8.328, 22.359], [3.985, 1.487, 19.804], [0.572, 0.412, 23.452], [2.186, 0.505, 19.744], [2.557, 4.084, 18.261], [9.898, 9.308, 13.984], [5.82, 9.755, 23.89], [5.778, 7.684, 20.115], [9.321, 4.508, 23.883], [2.488, 2.99, 20.066], [5.474, 0.462, 17.267], [7.017, 10.146, 13.837], [0.55, 7.122, 19.728], [5.822, 1.696, 23.824], [7.571, 4.196, 22.066], [5.818, 6.947, 23.831], [3.724, 5.16, 16.675], [9.85, 4.488, 14.475], [1.809, 2.937, 11.179], [3.652, 0.157, 16.233], [5.8, 4.192, 17.704], [4.311, 9.863, 12.226], [2.285, 9.652, 17.895], [5.924, 9.154, 16.295], [1.426, 7.894, 11.994], [4.334, 9.534, 14.524], [8.177, 8.57, 12.951], [2.077, 9.833, 11.572], [1.156, 3.536, 14.315], [9.566, 5.251, 16.53], [3.697, 2.071, 13.857], [1.867, 5.837, 18.995], [7.925, 5.786, 10.814], [10.436, 6.607, 14.008], [0.23, 1.01, 15.088], [9.91, 7.662, 15.982]]}, "structure_after_r2SCAN": {"cell_angstrom": [10.5, 10.5, 29.0], "elements": "Si Si O O O Si O Si Si O O Si O O Si O O O O O O Si O O Si Si Si Si O O O Si O O O O Si O Si O O O O O Si O O O Si O O Si O Si O O Si O O O Si O Si O O O O O Si O Si O Hf O Hf O O O O O O O O O Hf Hf Hf Hf O O O O O O O Hf Hf Hf O O O O O Hf Hf O O O O Hf O Hf O O O Hf O Hf Hf O Hf O O Hf O O O O Hf Hf Hf O Hf O O O O O Hf O Hf O O O O Ho O O Ho O Ho O O Ho Ho Ho O O O O Gd O O Gd", "tags": "11010011101110000100101101000010011000100000001101111100010111110011101111111111112121212122211211222122222122221212212212121221212111212111122211111111111111111111", "positions_angstrom": [[2.145, 4.522, 11.424], [5.751, 7.567, 9.507], [6.332, 1.3, 5.11], [6.37, 1.578, 15.615], [5.314, 8.679, 8.317], [4.929, 1.329, 5.963], [7.869, 5.171, 12.824], [8.282, 2.755, 10.099], [0.332, 6.84, 12.318], [9.841, 3.925, 6.837], [7.453, 7.834, 14.883], [4.952, 0.348, 11.152], [3.609, 4.338, 12.096], [1.359, 10.039, 5.356], [8.41, 9.022, 7.304], [3.289, 8.158, 5.536], [5.456, 6.79, 6.333], [9.665, 2.827, 10.908], [3.045, 9.826, 7.549], [9.927, 9.384, 6.875], [4.494, 6.619, 9.891], [8.284, 3.799, 7.298], [7.234, 3.341, 11.193], [8.846, 9.98, 11.291], [10.483, 0.13, 6.001], [0.562, 10.209, 14.41], [7.74, 1.018, 5.884], [6.879, 6.454, 7.027], [4.402, 2.863, 6.043], [0.426, 1.409, 6.872], [9.469, 6.977, 11.4], [3.821, 6.833, 6.316], [3.861, 0.31, 5.273], [6.36, 10.428, 10.474], [6.861, 0.574, 18.288], [8.003, 7.577, 6.699], [0.567, 2.962, 7.263], [3.082, 6.84, 7.794], [0.603, 2.238, 10.332], [7.867, 2.301, 6.87], [8.279, 9.181, 8.896], [9.19, 0.723, 5.13], [6.716, 6.516, 8.647], [3.444, 5.372, 5.689], [4.472, 10.071, 8.322], [1.948, 3.514, 6.688], [2.154, 2.76, 17.126], [3.969, 10.515, 9.809], [2.856, 9.693, 5.919], [1.802, 10.31, 13.342], [8.307, 2.84, 13.798], [3.426, 5.791, 8.993], [6.637, 7.702, 10.847], [3.771, 6.92, 16.211], [8.104, 3.951, 8.89], [0.556, 2.949, 8.881], [3.469, 4.04, 6.639], [4.748, 1.905, 11.544], [7.447, 10.14, 6.666], [0.939, 5.298, 12.171], [6.476, 8.076, 16.157], [5.46, 6.762, 16.399], [4.33, 2.993, 12.732], [2.277, 5.301, 9.98], [3.98, 4.497, 8.144], [5.157, 0.792, 7.497], [0.835, 0.684, 10.303], [5.744, 3.563, 13.305], [7.276, 3.662, 12.866], [7.414, 4.981, 6.602], [7.959, 10.318, 10.062], [8.132, 1.328, 9.401], [7.244, 7.42, 19.422], [3.31, 7.939, 17.444], [7.255, 2.234, 19.41], [3.486, 7.576, 14.788], [8.79, 8.805, 19.88], [-0.013, 0.824, 17.762], [8.946, 1.062, 19.666], [-0.145, 8.694, 17.843], [3.892, 5.439, 18.97], [8.828, 3.526, 19.92], [1.914, 10.258, 23.55], [7.406, 3.371, 17.723], [1.912, 3.574, 22.025], [1.961, 2.318, 15.248], [5.412, 8.823, 22.03], [8.782, 4.789, 18.153], [3.662, 7.42, 21.544], [1.086, 9.266, 15.614], [8.914, 10.254, 23.555], [7.162, 9.942, 21.738], [1.912, 2.198, 23.497], [4.048, 10.672, 18.63], [7.446, 8.229, 17.506], [3.664, 0.909, 23.122], [7.935, 0.934, 14.751], [0.18, 2.137, 19.293], [1.913, 7.449, 23.5], [0.162, 9.942, 21.735], [0.165, 7.421, 21.544], [4.617, 2.522, 17.699], [0.162, 4.692, 21.732], [5.412, 3.575, 22.025], [7.164, 0.908, 23.123], [1.91, 5.007, 23.551], [7.161, 7.422, 21.544], [0.09, 3.893, 18.138], [3.661, 2.171, 21.541], [7.163, 6.158, 23.124], [0.165, 2.17, 21.539], [8.913, 3.574, 22.024], [8.573, 10.201, 16.166], [5.414, 5.003, 23.554], [5.442, 3.088, 19.954], [3.662, 6.158, 23.126], [7.164, 2.17, 21.54], [3.541, 7.333, 19.389], [0.163, 6.158, 23.122], [8.913, 7.445, 23.498], [8.832, 10.198, 18.17], [3.663, 4.692, 21.737], [6.857, 5.697, 18.64], [8.913, 8.824, 22.029], [1.955, 8.614, 19.873], [3.666, 9.944, 21.733], [8.913, 2.194, 23.493], [9.116, 6.33, 19.388], [1.914, 8.825, 22.028], [3.608, 1.935, 19.441], [0.164, 0.909, 23.121], [1.815, 0.978, 19.491], [2.078, 4.572, 18.067], [9.69, 9.527, 13.865], [5.412, 10.252, 23.559], [5.369, 8.141, 19.785], [8.913, 5.005, 23.552], [2.09, 3.458, 19.804], [5.186, 0.72, 16.999], [6.989, 10.419, 13.433], [0.141, 7.6, 19.466], [5.414, 2.192, 23.492], [7.163, 4.692, 21.735], [5.41, 7.444, 23.5], [3.279, 5.386, 16.49], [9.722, 4.758, 14.464], [1.721, 2.981, 11.215], [3.262, 0.502, 16.006], [5.394, 4.552, 17.626], [4.228, 9.872, 12.198], [1.917, 10.054, 17.731], [5.493, 9.361, 15.967], [1.396, 7.889, 11.787], [3.746, 9.614, 14.411], [8.004, 8.706, 12.796], [2.058, 9.787, 11.309], [1.088, 3.942, 14.737], [9.22, 5.682, 16.348], [3.472, 2.303, 13.872], [1.429, 6.33, 18.743], [7.896, 5.823, 10.727], [10.263, 6.815, 13.853], [0.26, 1.246, 14.858], [9.605, 8.009, 15.792]]}, "notes_on_the_results": {"known_limit": "Where our DFT code holds a lanthanide's 4f shell in the core, it uses pslibrary's PAW files with an added f projector. That projector was set by agreement with VASP, so a repeat in VASP isn't wholly independent. "}, "run_times": ["melt and quench of 2 cells with the learned potential PET-MAD, 64 runs (164 atoms): 2,476 to 5,236 s each on 4 vCPUs (AMD EPYC, Intel Xeon).", "r²SCAN relaxation in VASP, 128 runs (164 atoms): 1,748 to 6,874 s each on 16 vCPUs (AMD EPYC, Intel Xeon).", "HSE06 single point in VASP, 4 runs (164 atoms): 1,313 to 2,103 s each on 16 vCPUs (AMD EPYC, Intel Xeon)."]}